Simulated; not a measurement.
{"formula": "C8H36N4O16P4", "space_group": "P-1", "property": "electric field gradients and quadrupole couplings", "method": {"name": "r²SCAN+rVV10", "program": "dft", "known_error": "In our tests on 74 crystals, 83 quadrupole couplings of various elements lay typically 10% from the measured ones, and within 25% four times in five, though small ones can be far off."}, "notes": ["The gradients are for atoms at rest. Vzz is the tensor's principal value of largest size. A coupling is the size of eQVzz/h, for the isotope's tabulated quadrupole moment Q (Stone, IAEA, INDC(NDS)-0833, 2021). A site's number counts its element's sites in the structure's order.", "Our tests had no ²H, and no ¹⁴N in a molecule. Where water or a CH₃, NH₃ or NH₄ group turns, a measured coupling is an average, and can be far smaller.", "The remaining notes are on the crystal's structure and ground state.", "In a crystal of molecules, the gap in r²SCAN+rVV10 was typically 35 to 45% narrower than by G₀W₀ in our tests."], "caution": "Some of these results are doubtful; see the notes after them.", "structure": {"cell": {"a": 5.657, "b": 9.749, "c": 11.252, "alpha": 113.44, "beta": 95.22, "gamma": 92.23}, "sites": [["C", "2i", 0.064, 0.0727, 0.4164], ["C", "2i", 0.1034, 0.0684, 0.6349], ["C", "2i", 0.251, 0.7609, 0.0263], ["C", "2i", 0.2533, 0.6909, 0.8783], ["H", "2i", -0.0143, 0.6242, 0.7137], ["H", "2i", 0.0156, 0.1439, 0.3656], ["H", "2i", 0.0869, 0.2367, 0.1527], ["H", "2i", 0.0845, 0.1364, 0.7366], ["H", "2i", 0.1032, 0.4076, 0.1623], ["H", "2i", 0.129, 0.8082, 0.4332], ["H", "2i", 0.16, 0.2575, 0.5957], ["H", "2i", 0.1443, 0.6884, 0.0576], ["H", "2i", 0.1785, 0.8704, 0.0575], ["H", "2i", 0.2417, 0.4666, 0.5239], ["H", "2i", 0.2489, 0.0473, 0.4057], ["H", "2i", 0.2889, 0.0428, 0.6272], ["H", "2i", 0.2777, 0.4385, 0.9784], ["H", "2i", 0.2903, 0.03, 0.9524], ["H", "2i", 0.3665, 0.3857, 0.4001], ["H", "2i", 0.4072, 0.7719, 0.5419], ["H", "2i", 0.4319, 0.7768, 0.075], ["H", "2i", 0.4661, 0.6927, 0.3995], ["P", "2i", 0.3735, 0.5055, 0.8242], ["P", "2i", 0.4166, 0.8191, 0.8233], ["O", "2i", 0.2246, 0.4368, 0.4301], ["O", "2i", 0.2177, 0.4167, 0.8842], ["O", "2i", 0.2571, 0.9564, 0.8576], ["O", "2i", 0.3182, 0.4291, 0.6783], ["O", "2i", 0.3413, 0.1348, 0.0975], ["O", "2i", 0.3684, 0.4744, 0.1206], ["O", "2i", 0.4066, 0.7852, 0.4592], ["O", "2i", 0.4091, 0.7435, 0.6781], ["N", "2i", 0.0022, 0.666, 0.8147], ["N", "2i", 0.0475, 0.159, 0.5579]], "relaxed_in": "r²SCAN+rVV10", "starting_structure": "a measured one from the Crystallography Open Database"}, "values": {"sites": {"C1": {"Vzz_1e21_V_per_m2": 3.55, "asymmetry": 0.38}, "C2": {"Vzz_1e21_V_per_m2": 3.45, "asymmetry": 0.34}, "C3": {"Vzz_1e21_V_per_m2": 1.48, "asymmetry": 0.11}, "C4": {"Vzz_1e21_V_per_m2": 3.61, "asymmetry": 0.21}, "H1": {"Vzz_1e21_V_per_m2": 2.57, "asymmetry": 0.03, "isotope": "2H", "quadrupole_coupling_size_MHz": 0.177, "highest_NQR_line_MHz": 0.134}, "H2": {"Vzz_1e21_V_per_m2": 2.7, "asymmetry": 0.06, "isotope": "2H", "quadrupole_coupling_size_MHz": 0.187, "highest_NQR_line_MHz": 0.143}, "H3": {"Vzz_1e21_V_per_m2": 2.53, "asymmetry": 0.07, "isotope": "2H", "quadrupole_coupling_size_MHz": 0.175, "highest_NQR_line_MHz": 0.134}, "H4": {"Vzz_1e21_V_per_m2": 2.7, "asymmetry": 0.05, "isotope": "2H", "quadrupole_coupling_size_MHz": 0.187, "highest_NQR_line_MHz": 0.142}, "H5": {"Vzz_1e21_V_per_m2": 2.56, "asymmetry": 0.05, "isotope": "2H", "quadrupole_coupling_size_MHz": 0.177, "highest_NQR_line_MHz": 0.135}, "H6": {"Vzz_1e21_V_per_m2": 1.77, "asymmetry": 0.06, "isotope": "2H", "quadrupole_coupling_size_MHz": 0.122, "highest_NQR_line_MHz": 0.094}, "H7": {"Vzz_1e21_V_per_m2": 2.33, "asymmetry": 0.06, "isotope": "2H", "quadrupole_coupling_size_MHz": 0.161, "highest_NQR_line_MHz": 0.124}, "H8": {"Vzz_1e21_V_per_m2": 2.71, "asymmetry": 0.05, "isotope": "2H", "quadrupole_coupling_size_MHz": 0.187, "highest_NQR_line_MHz": 0.143}, "H9": {"Vzz_1e21_V_per_m2": 2.7, "asymmetry": 0.05, "isotope": "2H", "quadrupole_coupling_size_MHz": 0.187, "highest_NQR_line_MHz": 0.142}, "H10": {"Vzz_1e21_V_per_m2": 3.9, "asymmetry": 0.12, "isotope": "2H", "quadrupole_coupling_size_MHz": 0.27, "highest_NQR_line_MHz": 0.21}, "H11": {"Vzz_1e21_V_per_m2": 2.67, "asymmetry": 0.05, "isotope": "2H", "quadrupole_coupling_size_MHz": 0.184, "highest_NQR_line_MHz": 0.141}, "H12": {"Vzz_1e21_V_per_m2": 2.67, "asymmetry": 0.05, "isotope": "2H", "quadrupole_coupling_size_MHz": 0.184, "highest_NQR_line_MHz": 0.141}, "H13": {"Vzz_1e21_V_per_m2": 2.25, "asymmetry": 0.14, "isotope": "2H", "quadrupole_coupling_size_MHz": 0.155, "highest_NQR_line_MHz": 0.122}, "H14": {"Vzz_1e21_V_per_m2": 2.25, "asymmetry": 0.13, "isotope": "2H", "quadrupole_coupling_size_MHz": 0.156, "highest_NQR_line_MHz": 0.122}, "H15": {"Vzz_1e21_V_per_m2": 3.6, "asymmetry": 0.15, "isotope": "2H", "quadrupole_coupling_size_MHz": 0.249, "highest_NQR_line_MHz": 0.196}, "H16": {"Vzz_1e21_V_per_m2": 3.07, "asymmetry": 0.14, "isotope": "2H", "quadrupole_coupling_size_MHz": 0.212, "highest_NQR_line_MHz": 0.166}, "H17": {"Vzz_1e21_V_per_m2": 2.79, "asymmetry": 0.04, "isotope": "2H", "quadrupole_coupling_size_MHz": 0.193, "highest_NQR_line_MHz": 0.146}, "H18": {"Vzz_1e21_V_per_m2": 3.47, "asymmetry": 0.11, "isotope": "2H", "quadrupole_coupling_size_MHz": 0.24, "highest_NQR_line_MHz": 0.186}, "P1": {"Vzz_1e21_V_per_m2": 3.47, "asymmetry": 0.61}, "P2": {"Vzz_1e21_V_per_m2": 3.5, "asymmetry": 0.81}, "O1": {"Vzz_1e21_V_per_m2": -14.3, "asymmetry": 0.79, "isotope": "17O", "quadrupole_coupling_size_MHz": 8.85, "highest_NQR_line_MHz": 2.42}, "O2": {"Vzz_1e21_V_per_m2": 10.4, "asymmetry": 0.75, "isotope": "17O", "quadrupole_coupling_size_MHz": 6.44, "highest_NQR_line_MHz": 1.77}, "O3": {"Vzz_1e21_V_per_m2": 10.5, "asymmetry": 0.74, "isotope": "17O", "quadrupole_coupling_size_MHz": 6.49, "highest_NQR_line_MHz": 1.79}, "O4": {"Vzz_1e21_V_per_m2": 7.66, "asymmetry": 0.16, "isotope": "17O", "quadrupole_coupling_size_MHz": 4.74, "highest_NQR_line_MHz": 1.42}, "O5": {"Vzz_1e21_V_per_m2": 7.94, "asymmetry": 0.3, "isotope": "17O", "quadrupole_coupling_size_MHz": 4.92, "highest_NQR_line_MHz": 1.45}, "O6": {"Vzz_1e21_V_per_m2": 7.99, "asymmetry": 0.29, "isotope": "17O", "quadrupole_coupling_size_MHz": 4.95, "highest_NQR_line_MHz": 1.46}, "O7": {"Vzz_1e21_V_per_m2": -12.1, "asymmetry": 0.84, "isotope": "17O", "quadrupole_coupling_size_MHz": 7.48, "highest_NQR_line_MHz": 2.03}, "O8": {"Vzz_1e21_V_per_m2": 7.76, "asymmetry": 0.09, "isotope": "17O", "quadrupole_coupling_size_MHz": 4.8, "highest_NQR_line_MHz": 1.44}, "N1": {"Vzz_1e21_V_per_m2": 2.96, "asymmetry": 0.07, "Vzz_axis": "towards a neighbouring C", "isotope": "14N", "quadrupole_coupling_size_MHz": 1.46, "highest_NQR_line_MHz": 1.13}, "N2": {"Vzz_1e21_V_per_m2": -3.42, "asymmetry": 0.83, "Vzz_axis": "at 45° to the line to its nearest atom, an H", "isotope": "14N", "quadrupole_coupling_size_MHz": 1.69, "highest_NQR_line_MHz": 1.62}}}, "ground_state": {"method": "r²SCAN+rVV10", "program": "dft", "energy_above_hull_meV_per_atom": 101, "magnetic_order": "none"}, "notes_on_the_results": {"notes": ["By Löwdin's projections, N1's p orbital along the axis of Vzz holds 1.25 electrons, and the two across it 1.42 each on average; N2's p orbital along the axis of Vzz holds 1.44 electrons, and the two across it 1.26 each on average. These counts move charge from anions to cations, so they compare only between sites with like neighbours, and to about 0.03 electron. In our tests an imbalance of under 0.2 electron followed the gradient poorly.", "Where the asymmetry is near 1, Vzz's sign and axis say little."]}, "run_times": {"this_property": ["r²SCAN+rVV10 single point with electric field gradients (68 atoms, 72 k-points): 35 s on 16 vCPUs (Intel Xeon).", "r²SCAN+rVV10 single point (68 atoms, 72 k-points): 72 s on 16 vCPUs (Intel Xeon).", "Together these used 29 vCPU-minutes."]}}